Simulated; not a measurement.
{"material": "amorphous Hf₀.₉Lu₀.₁O₁.₉₅ on monolayer MoTe₂", "family": "amorphous insulators on monolayer channels", "design": {"channel": "MoTe2", "host": "Hf", "guest": "Lu", "share": 0.1, "nitrogen": 0}, "what": "one cell of amorphous Hf₀.₉Lu₀.₁O₁.₉₅", "formula": "Hf32Lu4O70", "method": "Quenched from the melt with the learned potential PET-MAD, which also gave the vibrations, and relaxed with its cell in r²SCAN (our DFT code). The gap with vibrations is from one snapshot, so its difference from the gap at rest is noisy. A gap is at Γ. It passes over one filled level for every 20 anions, and up to as many empty ones that are spread over fewer than ten atoms. The optical permittivity is from r²SCAN in VASP.", "check_against_measurements": {"summary": "This method failed its check, against 20 barriers for holes by photoemission on MoS₂ and WS₂ of one or more layers. A change of insulator was 1.31 eV off (root mean square), where 0.5 was allowed and predicting no change gives 1.28. The values were 1.0 eV off, and the worst, one each of TiO₂ and ZnO, 2.5 eV. Three changes of channel on silica were 0.95 eV off, against 0.57. Six conduction edges by internal photoemission were from 0.4 eV too low to 1.4 eV too high. These figures are from before hydrogen was tethered to the anions in the melt. The channel's gap, which the barrier for electrons subtracts, is unchecked, as are the density, the permittivity and the bonds.", "properties": {}}, "caveats": ["By our own rule, a cell is partly crystallised if its cations' strongest Bragg peak is over half a perfect crystal's. Glassy ones have 0.15 to 0.4 of it, and some lie between.", "The hybrid's gaps of these glasses can miss those of real films by about 2 eV either way. Silica's is 9.9 eV against a measured 8.9 (Afanas'ev and Stesmans, 2000)."], "quench_ps": 13.8, "partly_crystallised": false, "density_g_cm3": 8.713, "optical_permittivity_zz": 3.928, "gap_ev": {"r2scan": 4.562, "hse06": 5.673, "dielectric_dependent_pbe0": 6.469, "dielectric_dependent_pbe0_with_vibrations": 6.225}, "cations": {"Hf": {"anions_around": 6.312, "median_bond_angstrom": 2.098}, "Lu": {"anions_around": 7.0, "median_bond_angstrom": 2.226}}, "largest_force_left_ev_angstrom": 0.047, "structure_from_learned_potential": {"lattice_angstrom": [[11.294, 0.0, 0.0], [0.0, 11.294, 0.0], [0.0, 0.0, 11.294]], "sites_fractional": [["Hf", 0.5194, 0.7914, 0.9944], ["Hf", 0.113, 0.2935, 0.7222], ["Hf", 0.8846, 0.6518, 0.4371], ["O", 0.0677, 0.4625, 0.675], ["O", 0.931, 0.4484, 0.1665], ["Lu", 0.0844, 0.5038, 0.2986], ["O", 0.5829, 0.3662, 0.9367], ["Hf", 0.5435, 0.8622, 0.4367], ["O", 0.1675, 0.798, 0.1608], ["O", 0.9735, 0.3366, 0.8334], ["O", 0.11, 0.7974, 0.6305], ["O", 0.2145, 0.1861, 0.0119], ["O", 0.4725, 0.1689, 0.9832], ["Lu", 0.8524, 0.62, 0.1166], ["O", 0.9842, 0.8247, 0.3975], ["O", 0.7713, 0.293, 0.0928], ["O", 0.2791, 0.6587, 0.5573], ["O", 0.0059, 0.9015, 0.8555], ["O", 0.7733, 0.5694, 0.3133], ["Hf", 0.9428, 0.8342, 0.7013], ["O", 0.9779, 0.727, 0.0149], ["Hf", 0.6526, 0.5332, 0.936], ["O", 0.2897, 0.2779, 0.7232], ["O", 0.0996, 0.1184, 0.7791], ["O", 0.6217, 0.7184, 0.3854], ["Lu", 0.686, 0.7013, 0.656], ["Hf", 0.1634, 0.7611, 0.4544], ["Hf", 0.3196, 0.5809, 0.9229], ["O", 0.2969, 0.0718, 0.2186], ["Hf", 0.4118, 0.2226, 0.5776], ["Hf", 0.4478, 0.9579, 0.7004], ["O", 0.4749, 0.9301, 0.0894], ["O", 0.0175, 0.9481, 0.0674], ["O", 0.8264, 0.3461, 0.6523], ["O", 0.2826, 0.5473, 0.1024], ["O", 0.8427, 0.2236, 0.3058], ["Hf", 0.326, 0.032, 0.3844], ["O", 0.2581, 0.1381, 0.5202], ["O", 0.4657, 0.1335, 0.7351], ["Hf", 0.9352, 0.3556, 0.0083], ["Hf", 0.5916, 0.5902, 0.27], ["O", 0.4341, 0.5377, 0.3277], ["O", 0.7033, 0.5285, 0.7616], ["O", 0.6775, 0.9711, 0.4005], ["Hf", 0.5836, 0.2704, 0.0991], ["Hf", 0.8397, 0.8514, 0.9656], ["O", 0.5019, 0.6966, 0.1611], ["Hf", 0.8232, 0.11, 0.1489], ["O", 0.3302, 0.7479, 0.0085], ["O", 0.963, 0.655, 0.7387], ["Hf", 0.1435, 0.0328, 0.6113], ["O", 0.051, 0.6184, 0.49], ["O", 0.7872, 0.8206, 0.7876], ["O", 0.2777, 0.9539, 0.6928], ["O", 0.0976, 0.4165, 0.0221], ["Hf", 0.396, 0.3636, 0.3184], ["Hf", 0.6619, 0.4098, 0.6026], ["O", 0.9655, 0.18, 0.0444], ["O", 0.3844, 0.8569, 0.3517], ["O", 0.9008, 0.9983, 0.2763], ["O", 0.5992, 0.3657, 0.2636], ["O", 0.7814, 0.0077, 0.01], ["O", 0.0495, 0.2213, 0.5765], ["Hf", 0.8969, 0.2795, 0.4968], ["O", 0.8189, 0.797, 0.5449], ["Hf", 0.9842, 0.8399, 0.2123], ["Hf", 0.8913, 0.489, 0.7493], ["O", 0.3346, 0.398, 0.9322], ["O", 0.3535, 0.3839, 0.5013], ["O", 0.4996, 0.8774, 0.8449], ["O", 0.4939, 0.615, 0.9082], ["O", 0.8225, 0.8072, 0.1518], ["Hf", 0.3209, 0.6964, 0.1938], ["O", 0.949, 0.4182, 0.3949], ["Hf", 0.8539, 0.9611, 0.4484], ["Hf", 0.244, 0.3498, 0.0821], ["O", 0.7325, 0.3615, 0.4436], ["Hf", 0.0827, 0.075, 0.9518], ["O", 0.6454, 0.1308, 0.1914], ["Hf", 0.792, 0.3902, 0.2673], ["O", 0.4139, 0.3135, 0.1476], ["O", 0.8079, 0.5644, 0.5743], ["O", 0.4608, 0.0199, 0.5179], ["Hf", 0.3957, 0.5252, 0.5951], ["O", 0.2293, 0.9653, 0.9614], ["O", 0.9689, 0.979, 0.5949], ["Hf", 0.1429, 0.6255, 0.6877], ["O", 0.4383, 0.1985, 0.383], ["O", 0.4944, 0.3851, 0.6994], ["O", 0.5639, 0.5629, 0.569], ["O", 0.301, 0.5389, 0.7443], ["O", 0.6792, 0.5228, 0.1157], ["O", 0.2154, 0.6473, 0.3271], ["O", 0.5872, 0.2491, 0.5564], ["Hf", 0.4394, 0.2852, 0.8412], ["O", 0.8435, 0.5019, 0.935], ["O", 0.6944, 0.7221, 0.9768], ["Hf", 0.3565, 0.0511, 0.0584], ["O", 0.2231, 0.37, 0.265], ["O", 0.5436, 0.823, 0.6095], ["O", 0.1809, 0.9433, 0.4482], ["Lu", 0.6488, 0.173, 0.3934], ["O", 0.1726, 0.6748, 0.8617], ["O", 0.9757, 0.6575, 0.2595], ["Hf", 0.1386, 0.8074, 0.9822], ["O", 0.8108, 0.1243, 0.5035]]}, "structure_after_r2scan": {"lattice_angstrom": [[11.206, 0.023, -0.18], [0.023, 11.264, -0.247], [-0.18, -0.247, 11.38]], "sites_fractional": [["Hf", 0.5116, 0.8015, 0.9994], ["Hf", 0.1121, 0.292, 0.7276], ["Hf", 0.8828, 0.6403, 0.4381], ["O", 0.065, 0.4598, 0.6817], ["O", 0.9328, 0.4445, 0.1676], ["Lu", 0.083, 0.502, 0.2991], ["O", 0.5854, 0.3694, 0.9397], ["Hf", 0.5421, 0.8531, 0.4375], ["O", 0.1669, 0.7959, 0.1684], ["O", 0.968, 0.3341, 0.8319], ["O", 0.1094, 0.8002, 0.6385], ["O", 0.2127, 0.1904, 0.006], ["O", 0.4795, 0.1679, 0.9717], ["Lu", 0.8559, 0.6174, 0.1144], ["O", 0.9819, 0.8197, 0.4008], ["O", 0.7721, 0.2919, 0.0925], ["O", 0.2794, 0.657, 0.567], ["O", 0.0052, 0.9067, 0.8633], ["O", 0.7731, 0.5646, 0.3052], ["Hf", 0.9419, 0.8377, 0.7048], ["O", 0.9765, 0.7299, 0.0164], ["Hf", 0.6491, 0.5401, 0.9294], ["O", 0.2903, 0.2773, 0.7187], ["O", 0.1024, 0.1174, 0.7797], ["O", 0.6222, 0.7063, 0.3947], ["Lu", 0.6885, 0.701, 0.6527], ["Hf", 0.1624, 0.7566, 0.4625], ["Hf", 0.3162, 0.5824, 0.9256], ["O", 0.283, 0.0653, 0.2229], ["Hf", 0.4125, 0.2237, 0.5741], ["Hf", 0.4551, 0.9599, 0.7025], ["O", 0.4748, 0.9476, 0.0909], ["O", 0.0147, 0.9532, 0.0779], ["O", 0.8289, 0.3497, 0.6418], ["O", 0.285, 0.5471, 0.0998], ["O", 0.8877, 0.2346, 0.2984], ["Hf", 0.3207, 0.0257, 0.3834], ["O", 0.2578, 0.1366, 0.5165], ["O", 0.4746, 0.1372, 0.7279], ["Hf", 0.9304, 0.3528, 0.006], ["Hf", 0.5906, 0.5891, 0.2592], ["O", 0.4268, 0.544, 0.3074], ["O", 0.7051, 0.529, 0.7575], ["O", 0.6779, 0.9566, 0.4028], ["Hf", 0.5852, 0.2658, 0.0938], ["Hf", 0.8351, 0.8517, 0.9689], ["O", 0.5044, 0.7083, 0.1632], ["Hf", 0.8402, 0.1095, 0.1552], ["O", 0.328, 0.7502, 0.0179], ["O", 0.9576, 0.6562, 0.7363], ["Hf", 0.1448, 0.0346, 0.6099], ["O", 0.0531, 0.6168, 0.4973], ["O", 0.7862, 0.8245, 0.7881], ["O", 0.2849, 0.9598, 0.6866], ["O", 0.0943, 0.4144, 0.0216], ["Hf", 0.4005, 0.3638, 0.3142], ["Hf", 0.6633, 0.4103, 0.5934], ["O", 0.9651, 0.1792, 0.0397], ["O", 0.3817, 0.8471, 0.3469], ["O", 0.9022, 0.9964, 0.2842], ["O", 0.5896, 0.3864, 0.2435], ["O", 0.7761, 0.008, 0.0181], ["O", 0.0513, 0.22, 0.577], ["Hf", 0.9029, 0.2806, 0.4857], ["O", 0.8224, 0.7933, 0.5493], ["Hf", 0.9859, 0.839, 0.2165], ["Hf", 0.8917, 0.4877, 0.7533], ["O", 0.3374, 0.3974, 0.9326], ["O", 0.3596, 0.3867, 0.4942], ["O", 0.4884, 0.8801, 0.8478], ["O", 0.4879, 0.6182, 0.9058], ["O", 0.822, 0.8056, 0.1529], ["Hf", 0.3235, 0.6966, 0.2047], ["O", 0.9417, 0.4367, 0.4021], ["Hf", 0.8565, 0.954, 0.4508], ["Hf", 0.2465, 0.3565, 0.0773], ["O", 0.7269, 0.3458, 0.4293], ["Hf", 0.0802, 0.0708, 0.9495], ["O", 0.6618, 0.1452, 0.2064], ["Hf", 0.7931, 0.3844, 0.2647], ["O", 0.4069, 0.273, 0.1513], ["O", 0.7978, 0.5607, 0.5653], ["O", 0.4662, 0.0204, 0.5097], ["Hf", 0.3941, 0.5218, 0.606], ["O", 0.2285, 0.9673, 0.9743], ["O", 0.9668, 0.9804, 0.6003], ["Hf", 0.1392, 0.6255, 0.6896], ["O", 0.4377, 0.1974, 0.3812], ["O", 0.496, 0.3863, 0.6995], ["O", 0.558, 0.5627, 0.5718], ["O", 0.2932, 0.5338, 0.7485], ["O", 0.6776, 0.5374, 0.1041], ["O", 0.214, 0.6467, 0.3315], ["O", 0.5903, 0.2469, 0.5577], ["Hf", 0.4449, 0.2859, 0.8385], ["O", 0.8426, 0.5024, 0.9356], ["O", 0.6871, 0.7306, 0.9701], ["Hf", 0.3534, 0.0712, 0.0681], ["O", 0.2286, 0.3763, 0.2589], ["O", 0.5457, 0.8252, 0.6095], ["O", 0.1788, 0.9377, 0.4496], ["Lu", 0.6377, 0.1499, 0.4009], ["O", 0.1693, 0.6779, 0.8649], ["O", 0.9789, 0.6557, 0.259], ["Hf", 0.1395, 0.8093, 0.9923], ["O", 0.8164, 0.1258, 0.487]]}, "run_times": ["r²SCAN and HSE06 on the channel in our DFT code, 2 runs (3 to 12 atoms): 17 to 235 s each on 16 vCPUs (AMD EPYC, Intel Xeon).", "melt, quench and vibrations of the glass with PET-MAD, 6 runs (106 atoms): 2,102 to 2,278 s each on 4 vCPUs (AMD EPYC).", "r²SCAN relaxation of the glass in our DFT code, 6 runs (106 atoms): 373 to 878 s each on 16 vCPUs (AMD EPYC, Intel Xeon).", "levels of the glass in our DFT code, once with HSE06 and twice with dielectric-dependent PBE0, 6 runs (106 atoms): 499 to 894 s each on 16 vCPUs (AMD EPYC, Intel Xeon).", "melt and quench of the film with PET-MAD, 16 runs (145 atoms): 1,358 to 2,782 s each on 4 vCPUs (AMD EPYC, Intel Xeon).", "relaxation of the sheet on the film with PET-MAD and D3, 16 runs (181 atoms): 408 to 820 s each on 4 vCPUs (AMD EPYC, Intel Xeon).", "r²SCAN+rVV10 relaxation of the stack in our DFT code, 16 runs (181 atoms): 124 to 483 s each on 16 vCPUs (AMD EPYC, Intel Xeon)."]}